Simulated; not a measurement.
{"material": "amorphous Dy₀.₇Y₀.₃O₁.₅ on GaN", "family": "amorphous insulators on GaN and silicon carbide", "design": {"channel": "GaN", "host": "Dy", "guest": "Y", "share": 0.3, "nitrogen": 0}, "what": "one periodic stack of amorphous Dy₀.₇Y₀.₃O₁.₅ and GaN(0001), with two interfaces", "formula": "Dy28Ga120Y12H18N120O69", "method": "Quenched from the melt with the learned potential PET-MAD, and partly relaxed in r²SCAN (our DFT code) with the channel's inner planes held. The barriers use this stack's line-up, HSE06 edges for the channel, and dielectric-dependent PBE0 edges for the vibrating glass. The channel is two mirrored halves, whose backs are capped with hydrogen and face each other across a gap.", "check_against_measurements": {"summary": "Barriers for holes were compared with 18 photoemission values from three groups, mostly of simple oxides on GaN. A change of insulator within one group's values was 0.63 eV off, against 1.03 eV for predicting no change, but among the metal oxides alone it was hardly better than predicting no change. Barriers for electrons failed the same check (1.6 eV off, no better than no change), and oxynitrides, the interface's own dipole and the other properties are unchecked.", "properties": {"barrier for holes": {"bar": "missed, with an error in a change of 0.63 eV, where 0.5 was allowed and predicting no change gives 1.03", "least_change_taken_as_resolved": "0.65 eV"}}, "failed": {"barrier for electrons": "an error in a change of 1.63 eV, against a bar of 0.50 and 1.60 for predicting no change"}}, "known_limit": "Against 12 measured cases on GaN and SiC, ten of this method's conduction edges were within about 0.8 eV, as often high as low. MgO's was about 3 eV too low, and that of an oxide of Al and Ti 1.5 eV too high. So a change in the barrier for electrons between insulators was no better than predicting none. Where our DFT code holds a lanthanide's 4f shell in the core, it uses pslibrary's PAW files with an added f projector. That projector was set by agreement with VASP, so a repeat in VASP isn't wholly independent.", "caveats": ["The learned potential treated Dy as Y. DFT has Dy with its 4f shell in the core, so the edges leave out any 4f levels.", "By our own rule, a cell is partly crystallised if its cations' strongest Bragg peak is over half a perfect crystal's. Glassy ones have 0.15 to 0.4 of it, and some lie between.", "The hybrid's gaps of these glasses can miss those of real films by about 2 eV either way. Silica's is 9.9 eV against a measured 8.9 (Afanas'ev and Stesmans, 2000), and MgO's barriers on GaN are 2.3 eV for holes and 0.1 for electrons, against a measured 1.2 and 2.8 (Supardan and colleagues, 2019)."], "quench_ps": 13.8, "partly_crystallised": false, "strongest_bragg_peak_of_the_cations": 0.278, "barriers_ev": {"electrons": 1.118, "holes": 1.132}, "r2scan_gap_at_one_k_point_ev": 2.307, "largest_force_left_ev_angstrom": 0.075, "structure_from_learned_potential": {"lattice_angstrom": [[9.567, 5.524, 0.0], [-9.567, 5.524, 0.0], [0.0, 0.0, 45.869]], "sites_fractional": [["Ga", 0.998, 0.4953, 0.6115], ["Ga", 0.1697, 0.8337, 0.6112], ["Ga", 0.007, 0.0001, 0.6134], ["Ga", 0.1667, 0.3338, 0.6119], ["Ga", 0.3361, 0.6662, 0.603], ["Ga", 0.3379, 0.168, 0.612], ["Ga", 0.5044, 0.5037, 0.6156], ["Ga", 0.6702, 0.8293, 0.6128], ["Ga", 0.5023, 0.003, 0.6121], ["Ga", 0.6685, 0.3324, 0.6121], ["Ga", 0.8368, 0.6667, 0.6111], ["Ga", 0.8372, 0.1661, 0.6107], ["N", 0.167, 0.6641, 0.5973], ["N", 0.3361, 0.0009, 0.5974], ["N", 0.1703, 0.1684, 0.5983], ["N", 0.3371, 0.4991, 0.5977], ["N", 0.5042, 0.8348, 0.598], ["N", 0.5025, 0.3375, 0.5987], ["N", 0.6669, 0.6641, 0.5981], ["N", 0.8369, 0.9966, 0.5984], ["N", 0.6697, 0.1666, 0.5973], ["N", 0.8348, 0.4988, 0.5973], ["N", 0.004, 0.8334, 0.5973], ["N", 0.0022, 0.333, 0.5969], ["Ga", 0.1645, 0.6663, 0.5541], ["Ga", 0.3338, 0.0006, 0.5552], ["Ga", 0.1668, 0.1662, 0.5556], ["Ga", 0.3342, 0.4972, 0.5545], ["Ga", 0.5032, 0.8361, 0.5545], ["Ga", 0.5005, 0.3343, 0.556], ["Ga", 0.6661, 0.6657, 0.5557], ["Ga", 0.8344, 0.9994, 0.5557], ["Ga", 0.6674, 0.1674, 0.5551], ["Ga", 0.833, 0.4996, 0.5552], ["Ga", 0.0001, 0.8337, 0.5552], ["Ga", 0.0003, 0.3333, 0.5549], ["N", 0.0, 0.5, 0.5411], ["N", 0.1667, 0.8333, 0.5411], ["N", 0.0, 0.0, 0.5411], ["N", 0.1667, 0.3333, 0.5411], ["N", 0.3333, 0.6667, 0.5411], ["N", 0.3333, 0.1667, 0.5411], ["N", 0.5, 0.5, 0.5411], ["N", 0.6667, 0.8333, 0.5411], ["N", 0.5, 0.0, 0.5411], ["N", 0.6667, 0.3333, 0.5411], ["N", 0.8333, 0.6667, 0.5411], ["N", 0.8333, 0.1667, 0.5411], ["Ga", 0.0, 0.5, 0.4984], ["Ga", 0.1667, 0.8333, 0.4984], ["Ga", 0.0, 0.0, 0.4984], ["Ga", 0.1667, 0.3333, 0.4984], ["Ga", 0.3333, 0.6667, 0.4984], ["Ga", 0.3333, 0.1667, 0.4984], ["Ga", 0.5, 0.5, 0.4984], ["Ga", 0.6667, 0.8333, 0.4984], ["Ga", 0.5, 0.0, 0.4984], ["Ga", 0.6667, 0.3333, 0.4984], ["Ga", 0.8333, 0.6667, 0.4984], ["Ga", 0.8333, 0.1667, 0.4984], ["N", 0.1667, 0.6667, 0.4845], ["N", 0.3333, 1.0, 0.4845], ["N", 0.1667, 0.1667, 0.4845], ["N", 0.3333, 0.5, 0.4845], ["N", 0.5, 0.8333, 0.4845], ["N", 0.5, 0.3333, 0.4845], ["N", 0.6667, 0.6667, 0.4845], ["N", 0.8333, 1.0, 0.4845], ["N", 0.6667, 0.1667, 0.4845], ["N", 0.8333, 0.5, 0.4845], ["N", 0.0, 0.8333, 0.4845], ["N", 1.0, 0.3333, 0.4845], ["Ga", 0.1667, 0.6667, 0.4418], ["Ga", 0.3333, 1.0, 0.4418], ["Ga", 0.1667, 0.1667, 0.4418], ["Ga", 0.3333, 0.5, 0.4418], ["Ga", 0.5, 0.8333, 0.4418], ["Ga", 0.5, 0.3333, 0.4418], ["Ga", 0.6667, 0.6667, 0.4418], ["Ga", 0.8333, 1.0, 0.4418], ["Ga", 0.6667, 0.1667, 0.4418], ["Ga", 0.8333, 0.5, 0.4418], ["Ga", 0.0, 0.8333, 0.4418], ["Ga", 1.0, 0.3333, 0.4418], ["N", 0.0, 0.5, 0.4279], ["N", 0.1667, 0.8333, 0.4279], ["N", 0.0, 0.0, 0.4279], ["N", 0.1667, 0.3333, 0.4279], ["N", 0.3333, 0.6667, 0.4279], ["N", 0.3333, 0.1667, 0.4279], ["N", 0.5, 0.5, 0.4279], ["N", 0.6667, 0.8333, 0.4279], ["N", 0.5, 0.0, 0.4279], ["N", 0.6667, 0.3333, 0.4279], ["N", 0.8333, 0.6667, 0.4279], ["N", 0.8333, 0.1667, 0.4279], ["Ga", 0.0, 0.5, 0.3852], ["Ga", 0.1667, 0.8333, 0.3852], ["Ga", 0.0, 0.0, 0.3852], ["Ga", 0.1667, 0.3333, 0.3852], ["Ga", 0.3333, 0.6667, 0.3852], ["Ga", 0.3333, 0.1667, 0.3852], ["Ga", 0.5, 0.5, 0.3852], ["Ga", 0.6667, 0.8333, 0.3852], ["Ga", 0.5, 0.0, 0.3852], ["Ga", 0.6667, 0.3333, 0.3852], ["Ga", 0.8333, 0.6667, 0.3852], ["Ga", 0.8333, 0.1667, 0.3852], ["N", 0.1667, 0.6667, 0.3712], ["N", 0.3333, 1.0, 0.3712], ["N", 0.1667, 0.1667, 0.3712], ["N", 0.3333, 0.5, 0.3712], ["N", 0.5, 0.8333, 0.3712], ["N", 0.5, 0.3333, 0.3712], ["N", 0.6667, 0.6667, 0.3712], ["N", 0.8333, 1.0, 0.3712], ["N", 0.6667, 0.1667, 0.3712], ["N", 0.8333, 0.5, 0.3712], ["N", 0.0, 0.8333, 0.3712], ["N", 1.0, 0.3333, 0.3712], ["H", 0.3333, 1.0, 0.349], ["H", 0.1667, 0.1667, 0.349], ["H", 0.3333, 0.5, 0.349], ["H", 0.5, 0.8333, 0.349], ["H", 0.6667, 0.6667, 0.349], ["H", 0.6667, 0.1667, 0.349], ["H", 0.8333, 0.5, 0.349], ["H", 0.0, 0.8333, 0.349], ["H", 1.0, 0.3333, 0.349], ["Ga", 0.0032, 0.5044, 0.9977], ["Ga", 0.1722, 0.8394, 0.9988], ["Ga", 0.0019, 0.9991, 0.0014], ["Ga", 0.1696, 0.3354, 0.0081], ["Ga", 0.3357, 0.67, 0.9958], ["Ga", 0.3401, 0.1731, 0.0015], ["Ga", 0.5054, 0.5017, 0.9993], ["Ga", 0.6688, 0.8371, 0.999], ["Ga", 0.5057, 0.0113, 0.9988], ["Ga", 0.6733, 0.3396, 0.0008], ["Ga", 0.8382, 0.6716, 0.0001], ["Ga", 0.8399, 0.1679, 0.0009], ["N", 0.1711, 0.6696, 0.0121], ["N", 0.3372, 0.0046, 0.0141], ["N", 0.1692, 0.1684, 0.0152], ["N", 0.3377, 0.5049, 0.0128], ["N", 0.5005, 0.8368, 0.012], ["N", 0.5058, 0.3382, 0.0151], ["N", 0.6694, 0.671, 0.0136], ["N", 0.8349, 0.9996, 0.0145], ["N", 0.6744, 0.172, 0.0142], ["N", 0.8406, 0.5059, 0.014], ["N", 0.005, 0.8352, 0.0148], ["N", 0.0042, 0.3398, 0.0144], ["Ga", 0.1675, 0.6671, 0.0553], ["Ga", 0.3338, 0.9997, 0.0564], ["Ga", 0.1669, 0.165, 0.0579], ["Ga", 0.3365, 0.5036, 0.0568], ["Ga", 0.5, 0.8339, 0.0553], ["Ga", 0.5012, 0.3342, 0.057], ["Ga", 0.6677, 0.6678, 0.0561], ["Ga", 0.8329, 0.9993, 0.0568], ["Ga", 0.6669, 0.167, 0.0565], ["Ga", 0.8346, 0.501, 0.0564], ["Ga", 0.0008, 0.8328, 0.0567], ["Ga", 0.9985, 0.3346, 0.0574], ["N", 0.0, 0.5, 0.0706], ["N", 0.1667, 0.8333, 0.0706], ["N", 0.0, 0.0, 0.0706], ["N", 0.1667, 0.3333, 0.0706], ["N", 0.3333, 0.6667, 0.0706], ["N", 0.3333, 0.1667, 0.0706], ["N", 0.5, 0.5, 0.0706], ["N", 0.6667, 0.8333, 0.0706], ["N", 0.5, 0.0, 0.0706], ["N", 0.6667, 0.3333, 0.0706], ["N", 0.8333, 0.6667, 0.0706], ["N", 0.8333, 0.1667, 0.0706], ["Ga", 0.0, 0.5, 0.1132], ["Ga", 0.1667, 0.8333, 0.1132], ["Ga", 0.0, 0.0, 0.1132], ["Ga", 0.1667, 0.3333, 0.1132], ["Ga", 0.3333, 0.6667, 0.1132], ["Ga", 0.3333, 0.1667, 0.1132], ["Ga", 0.5, 0.5, 0.1132], ["Ga", 0.6667, 0.8333, 0.1132], ["Ga", 0.5, 0.0, 0.1132], ["Ga", 0.6667, 0.3333, 0.1132], ["Ga", 0.8333, 0.6667, 0.1132], ["Ga", 0.8333, 0.1667, 0.1132], ["N", 0.1667, 0.6667, 0.1272], ["N", 0.3333, 1.0, 0.1272], ["N", 0.1667, 0.1667, 0.1272], ["N", 0.3333, 0.5, 0.1272], ["N", 0.5, 0.8333, 0.1272], ["N", 0.5, 0.3333, 0.1272], ["N", 0.6667, 0.6667, 0.1272], ["N", 0.8333, 1.0, 0.1272], ["N", 0.6667, 0.1667, 0.1272], ["N", 0.8333, 0.5, 0.1272], ["N", 0.0, 0.8333, 0.1272], ["N", 1.0, 0.3333, 0.1272], ["Ga", 0.1667, 0.6667, 0.1699], ["Ga", 0.3333, 1.0, 0.1699], ["Ga", 0.1667, 0.1667, 0.1699], ["Ga", 0.3333, 0.5, 0.1699], ["Ga", 0.5, 0.8333, 0.1699], ["Ga", 0.5, 0.3333, 0.1699], ["Ga", 0.6667, 0.6667, 0.1699], ["Ga", 0.8333, 1.0, 0.1699], ["Ga", 0.6667, 0.1667, 0.1699], ["Ga", 0.8333, 0.5, 0.1699], ["Ga", 0.0, 0.8333, 0.1699], ["Ga", 1.0, 0.3333, 0.1699], ["N", 0.0, 0.5, 0.1838], ["N", 0.1667, 0.8333, 0.1838], ["N", 0.0, 0.0, 0.1838], ["N", 0.1667, 0.3333, 0.1838], ["N", 0.3333, 0.6667, 0.1838], ["N", 0.3333, 0.1667, 0.1838], ["N", 0.5, 0.5, 0.1838], ["N", 0.6667, 0.8333, 0.1838], ["N", 0.5, 0.0, 0.1838], ["N", 0.6667, 0.3333, 0.1838], ["N", 0.8333, 0.6667, 0.1838], ["N", 0.8333, 0.1667, 0.1838], ["Ga", 0.0, 0.5, 0.2265], ["Ga", 0.1667, 0.8333, 0.2265], ["Ga", 0.0, 0.0, 0.2265], ["Ga", 0.1667, 0.3333, 0.2265], ["Ga", 0.3333, 0.6667, 0.2265], ["Ga", 0.3333, 0.1667, 0.2265], ["Ga", 0.5, 0.5, 0.2265], ["Ga", 0.6667, 0.8333, 0.2265], ["Ga", 0.5, 0.0, 0.2265], ["Ga", 0.6667, 0.3333, 0.2265], ["Ga", 0.8333, 0.6667, 0.2265], ["Ga", 0.8333, 0.1667, 0.2265], ["N", 0.1667, 0.6667, 0.2404], ["N", 0.3333, 1.0, 0.2404], ["N", 0.1667, 0.1667, 0.2404], ["N", 0.3333, 0.5, 0.2404], ["N", 0.5, 0.8333, 0.2404], ["N", 0.5, 0.3333, 0.2404], ["N", 0.6667, 0.6667, 0.2404], ["N", 0.8333, 1.0, 0.2404], ["N", 0.6667, 0.1667, 0.2404], ["N", 0.8333, 0.5, 0.2404], ["N", 0.0, 0.8333, 0.2404], ["N", 1.0, 0.3333, 0.2404], ["H", 0.3333, 1.0, 0.2627], ["H", 0.1667, 0.1667, 0.2627], ["H", 0.3333, 0.5, 0.2627], ["H", 0.5, 0.8333, 0.2627], ["H", 0.6667, 0.6667, 0.2627], ["H", 0.6667, 0.1667, 0.2627], ["H", 0.8333, 0.5, 0.2627], ["H", 0.0, 0.8333, 0.2627], ["H", 1.0, 0.3333, 0.2627], ["O", 0.8441, 0.6822, 0.96], ["O", 0.1599, 0.6595, 0.8999], ["Dy", 0.9962, 0.3121, 0.6816], ["O", 0.5971, 0.3977, 0.8441], ["Y", 0.226, 0.901, 0.8045], ["O", 0.0593, 0.1393, 0.9052], ["O", 0.338, 0.6652, 0.955], ["O", 0.9851, 0.4958, 0.7066], ["O", 0.5382, 0.0005, 0.7107], ["O", 0.7089, 0.0502, 0.9116], ["O", 0.455, 0.8841, 0.8867], ["Dy", 0.0916, 0.5436, 0.7973], ["O", 0.4455, 0.4661, 0.7166], ["O", 0.0524, 0.3988, 0.7614], ["Dy", 0.5356, 0.7007, 0.7964], ["Y", 0.7039, 0.6288, 0.8623], ["O", 0.667, 0.3296, 0.652], ["Y", 0.699, 0.9658, 0.8664], ["O", 0.4856, 0.5144, 0.6557], ["Dy", 0.3472, 0.3745, 0.8065], ["O", 0.1484, 0.2933, 0.7112], ["O", 0.8299, 0.1754, 0.7152], ["Dy", 0.4976, 0.3347, 0.7432], ["O", 0.3996, 0.0709, 0.8282], ["O", 0.5091, 0.7364, 0.7492], ["O", 0.348, 0.1684, 0.6526], ["Dy", 0.8616, 0.8328, 0.6808], ["O", 0.8794, 0.032, 0.7711], ["O", 0.2753, 0.2755, 0.7646], ["Dy", 0.185, 0.0336, 0.9354], ["O", 0.0361, 0.9522, 0.7133], ["Dy", 0.4788, 0.0939, 0.8746], ["Dy", 0.7796, 0.261, 0.9336], ["Dy", 0.53, 0.6647, 0.6953], ["O", 0.8768, 0.1766, 0.962], ["O", 0.2506, 0.4664, 0.8845], ["Y", 0.3758, 0.8327, 0.7381], ["Dy", 0.7319, 0.5142, 0.7997], ["O", 0.6815, 0.1551, 0.8502], ["Dy", 0.3906, 0.3823, 0.8736], ["O", 0.0042, 0.4998, 0.9568], ["Dy", 0.1627, 0.5033, 0.9248], ["O", 0.8534, 0.5952, 0.8946], ["O", 0.21, 0.7231, 0.8329], ["Dy", 0.2657, 0.4707, 0.7433], ["O", 0.3412, 0.1932, 0.962], ["O", 0.4658, 0.5596, 0.8423], ["O", 0.5397, 0.4924, 0.7804], ["Dy", 0.1126, 0.048, 0.8692], ["O", 0.3575, 0.1715, 0.7094], ["O", 0.8406, 0.6679, 0.711], ["O", 0.3005, 0.5361, 0.7932], ["Y", 0.7955, 0.388, 0.8657], ["Dy", 0.8516, 0.3671, 0.743], ["Dy", 0.515, 0.3261, 0.9341], ["O", 0.9433, 0.3537, 0.8992], ["O", 0.0305, 0.9914, 0.653], ["Dy", 0.6758, 0.6679, 0.9341], ["O", 0.5622, 0.5038, 0.9018], ["O", 0.012, 0.0017, 0.962], ["O", 0.5292, 0.972, 0.7737], ["Y", 0.0049, 0.6819, 0.9325], ["O", 0.202, 0.7538, 0.77], ["O", 0.5468, 0.8373, 0.8331], ["Dy", 0.0753, 0.114, 0.7442], ["O", 0.7431, 0.7293, 0.8131], ["Y", 0.3557, 0.6891, 0.8594], ["O", 0.1699, 0.3499, 0.6516], ["Dy", 0.9236, 0.9329, 0.8078], ["O", 0.0867, 0.8776, 0.8993], ["O", 0.9972, 0.4927, 0.6517], ["O", 0.6666, 0.346, 0.7137], ["Y", 0.0415, 0.2911, 0.8645], ["Dy", 0.1952, 0.9845, 0.6805], ["Y", 0.6829, 0.006, 0.6754], ["O", 0.6574, 0.3034, 0.7767], ["O", 0.3246, 0.642, 0.7041], ["Dy", 0.0206, 0.7603, 0.7415], ["O", 0.1719, 0.8521, 0.9589], ["Dy", 0.5024, 0.8759, 0.9341], ["O", 0.1869, 0.8238, 0.6506], ["Y", 0.5276, 0.173, 0.683], ["O", 0.8505, 0.1647, 0.6506], ["O", 0.9142, 0.5637, 0.7716], ["Y", 0.5917, 0.1267, 0.8061], ["Y", 0.3203, 0.3278, 0.6788], ["O", 0.6315, 0.2679, 0.9014], ["O", 0.6661, 0.8212, 0.6532], ["O", 0.0705, 0.891, 0.8358], ["Dy", 0.1656, 0.6588, 0.6791], ["O", 0.9841, 0.4068, 0.8362], ["O", 0.1961, 0.8194, 0.7105], ["Dy", 0.0529, 0.7163, 0.8649], ["O", 0.67, 0.8434, 0.9576], ["O", 0.8682, 0.585, 0.8383], ["Dy", 0.813, 0.503, 0.6797], ["O", 0.7166, 0.8692, 0.7073], ["O", 0.7317, 0.8094, 0.8938], ["Dy", 0.8712, 0.0207, 0.9321], ["O", 0.5198, 0.0387, 0.9592], ["O", 0.0807, 0.9386, 0.7751], ["O", 0.5144, 0.5006, 0.9598], ["O", 0.8372, 0.6685, 0.6507], ["O", 0.6831, 0.3512, 0.9612], ["O", 0.5148, 0.0096, 0.6516], ["Dy", 0.7, 0.9844, 0.7438], ["O", 0.3385, 0.1687, 0.8955], ["O", 0.2135, 0.2491, 0.8434], ["O", 0.9193, 0.0523, 0.8479]]}, "structure_after_r2scan": {"lattice_angstrom": [[9.567, 5.524, 0.0], [-9.567, 5.524, 0.0], [0.0, 0.0, 45.869]], "sites_fractional": [["Ga", 0.993, 0.4929, 0.6119], ["Ga", 0.166, 0.832, 0.6117], ["Ga", 0.0022, 0.9978, 0.6136], ["Ga", 0.1619, 0.3323, 0.6124], ["Ga", 0.3331, 0.6651, 0.6034], ["Ga", 0.3331, 0.166, 0.6125], ["Ga", 0.4995, 0.5019, 0.6163], ["Ga", 0.666, 0.8276, 0.6127], ["Ga", 0.4985, 0.0019, 0.6116], ["Ga", 0.6636, 0.3301, 0.6122], ["Ga", 0.8329, 0.665, 0.6112], ["Ga", 0.8328, 0.164, 0.6111], ["N", 0.1632, 0.6621, 0.5977], ["N", 0.3317, 0.9994, 0.5975], ["N", 0.1659, 0.1669, 0.5986], ["N", 0.333, 0.4973, 0.598], ["N", 0.501, 0.8338, 0.5978], ["N", 0.498, 0.3357, 0.599], ["N", 0.6628, 0.662, 0.5982], ["N", 0.8333, 0.9953, 0.5985], ["N", 0.6667, 0.1658, 0.5972], ["N", 0.8305, 0.497, 0.5975], ["N", 0.0005, 0.8319, 0.5975], ["N", 0.9978, 0.3312, 0.5971], ["Ga", 0.164, 0.6661, 0.5544], ["Ga", 0.3332, 0.0006, 0.5553], ["Ga", 0.1663, 0.1661, 0.5559], ["Ga", 0.3338, 0.497, 0.5549], ["Ga", 0.5027, 0.8359, 0.5545], ["Ga", 0.4999, 0.3342, 0.5562], ["Ga", 0.6656, 0.6653, 0.5558], ["Ga", 0.8341, 0.9994, 0.5558], ["Ga", 0.6672, 0.1674, 0.5552], ["Ga", 0.8324, 0.4994, 0.5553], ["Ga", 0.9997, 0.8336, 0.5554], ["Ga", 0.9997, 0.333, 0.5551], ["N", 0.0, 0.5, 0.5411], ["N", 0.1667, 0.8333, 0.5411], ["N", 0.0, 0.0, 0.5411], ["N", 0.1667, 0.3333, 0.5411], ["N", 0.3333, 0.6667, 0.5411], ["N", 0.3333, 0.1667, 0.5411], ["N", 0.5, 0.5, 0.5411], ["N", 0.6667, 0.8333, 0.5411], ["N", 0.5, 0.0, 0.5411], ["N", 0.6667, 0.3333, 0.5411], ["N", 0.8333, 0.6667, 0.5411], ["N", 0.8333, 0.1667, 0.5411], ["Ga", 0.0, 0.5, 0.4984], ["Ga", 0.1667, 0.8333, 0.4984], ["Ga", 0.0, 0.0, 0.4984], ["Ga", 0.1667, 0.3333, 0.4984], ["Ga", 0.3333, 0.6667, 0.4984], ["Ga", 0.3333, 0.1667, 0.4984], ["Ga", 0.5, 0.5, 0.4984], ["Ga", 0.6667, 0.8333, 0.4984], ["Ga", 0.5, 0.0, 0.4984], ["Ga", 0.6667, 0.3333, 0.4984], ["Ga", 0.8333, 0.6667, 0.4984], ["Ga", 0.8333, 0.1667, 0.4984], ["N", 0.1667, 0.6667, 0.4845], ["N", 0.3333, 1.0, 0.4845], ["N", 0.1667, 0.1667, 0.4845], ["N", 0.3333, 0.5, 0.4845], ["N", 0.5, 0.8333, 0.4845], ["N", 0.5, 0.3333, 0.4845], ["N", 0.6667, 0.6667, 0.4845], ["N", 0.8333, 1.0, 0.4845], ["N", 0.6667, 0.1667, 0.4845], ["N", 0.8333, 0.5, 0.4845], ["N", 0.0, 0.8333, 0.4845], ["N", 1.0, 0.3333, 0.4845], ["Ga", 0.1667, 0.6667, 0.4418], ["Ga", 0.3333, 1.0, 0.4418], ["Ga", 0.1667, 0.1667, 0.4418], ["Ga", 0.3333, 0.5, 0.4418], ["Ga", 0.5, 0.8333, 0.4418], ["Ga", 0.5, 0.3333, 0.4418], ["Ga", 0.6667, 0.6667, 0.4418], ["Ga", 0.8333, 1.0, 0.4418], ["Ga", 0.6667, 0.1667, 0.4418], ["Ga", 0.8333, 0.5, 0.4418], ["Ga", 0.0, 0.8333, 0.4418], ["Ga", 1.0, 0.3333, 0.4418], ["N", 0.0, 0.5, 0.4279], ["N", 0.1667, 0.8333, 0.4279], ["N", 0.0, 0.0, 0.4279], ["N", 0.1667, 0.3333, 0.4279], ["N", 0.3333, 0.6667, 0.4279], ["N", 0.3333, 0.1667, 0.4279], ["N", 0.5, 0.5, 0.4279], ["N", 0.6667, 0.8333, 0.4279], ["N", 0.5, 0.0, 0.4279], ["N", 0.6667, 0.3333, 0.4279], ["N", 0.8333, 0.6667, 0.4279], ["N", 0.8333, 0.1667, 0.4279], ["Ga", 0.0, 0.5, 0.3852], ["Ga", 0.1667, 0.8333, 0.3852], ["Ga", 0.0, 0.0, 0.3852], ["Ga", 0.1667, 0.3333, 0.3852], ["Ga", 0.3333, 0.6667, 0.3852], ["Ga", 0.3333, 0.1667, 0.3852], ["Ga", 0.5, 0.5, 0.3852], ["Ga", 0.6667, 0.8333, 0.3852], ["Ga", 0.5, 0.0, 0.3852], ["Ga", 0.6667, 0.3333, 0.3852], ["Ga", 0.8333, 0.6667, 0.3852], ["Ga", 0.8333, 0.1667, 0.3852], ["N", 0.1667, 0.6667, 0.3712], ["N", 0.3333, 1.0, 0.3712], ["N", 0.1667, 0.1667, 0.3712], ["N", 0.3333, 0.5, 0.3712], ["N", 0.5, 0.8333, 0.3712], ["N", 0.5, 0.3333, 0.3712], ["N", 0.6667, 0.6667, 0.3712], ["N", 0.8333, 1.0, 0.3712], ["N", 0.6667, 0.1667, 0.3712], ["N", 0.8333, 0.5, 0.3712], ["N", 0.0, 0.8333, 0.3712], ["N", 1.0, 0.3333, 0.3712], ["H", 0.3333, 1.0, 0.349], ["H", 0.1667, 0.1667, 0.349], ["H", 0.3333, 0.5, 0.349], ["H", 0.5, 0.8333, 0.349], ["H", 0.6667, 0.6667, 0.349], ["H", 0.6667, 0.1667, 0.349], ["H", 0.8333, 0.5, 0.349], ["H", 0.0, 0.8333, 0.349], ["H", 1.0, 0.3333, 0.349], ["Ga", 0.9993, 0.5028, 0.9981], ["Ga", 0.1695, 0.8382, 0.9986], ["Ga", 0.9985, 0.9971, 0.0013], ["Ga", 0.1678, 0.3338, 0.0079], ["Ga", 0.3304, 0.6663, 0.9955], ["Ga", 0.3364, 0.1708, 0.0012], ["Ga", 0.5038, 0.501, 0.9989], ["Ga", 0.6658, 0.8331, 0.9982], ["Ga", 0.5042, 0.009, 0.9984], ["Ga", 0.6693, 0.3381, 0.0007], ["Ga", 0.8353, 0.6703, 0.0005], ["Ga", 0.8377, 0.1662, 0.0007], ["N", 0.168, 0.6685, 0.0123], ["N", 0.3362, 0.0033, 0.0137], ["N", 0.1661, 0.1663, 0.0151], ["N", 0.3358, 0.5035, 0.0127], ["N", 0.4978, 0.834, 0.0114], ["N", 0.502, 0.3363, 0.0149], ["N", 0.6668, 0.6693, 0.0138], ["N", 0.8313, 0.9973, 0.0142], ["N", 0.6723, 0.1709, 0.014], ["N", 0.8365, 0.5037, 0.0141], ["N", 0.0033, 0.8345, 0.0148], ["N", 0.0019, 0.3378, 0.0142], ["Ga", 0.1671, 0.6672, 0.0552], ["Ga", 0.3337, 0.9996, 0.0562], ["Ga", 0.1666, 0.1648, 0.0577], ["Ga", 0.3363, 0.5035, 0.0566], ["Ga", 0.4996, 0.8335, 0.055], ["Ga", 0.5007, 0.3341, 0.0568], ["Ga", 0.6672, 0.6676, 0.0561], ["Ga", 0.8322, 0.9987, 0.0565], ["Ga", 0.6666, 0.1669, 0.0563], ["Ga", 0.834, 0.5007, 0.0563], ["Ga", 0.0007, 0.8328, 0.0567], ["Ga", 0.9982, 0.3344, 0.0573], ["N", 0.0, 0.5, 0.0706], ["N", 0.1667, 0.8333, 0.0706], ["N", 0.0, 0.0, 0.0706], ["N", 0.1667, 0.3333, 0.0706], ["N", 0.3333, 0.6667, 0.0706], ["N", 0.3333, 0.1667, 0.0706], ["N", 0.5, 0.5, 0.0706], ["N", 0.6667, 0.8333, 0.0706], ["N", 0.5, 0.0, 0.0706], ["N", 0.6667, 0.3333, 0.0706], ["N", 0.8333, 0.6667, 0.0706], ["N", 0.8333, 0.1667, 0.0706], ["Ga", 0.0, 0.5, 0.1132], ["Ga", 0.1667, 0.8333, 0.1132], ["Ga", 0.0, 0.0, 0.1132], ["Ga", 0.1667, 0.3333, 0.1132], ["Ga", 0.3333, 0.6667, 0.1132], ["Ga", 0.3333, 0.1667, 0.1132], ["Ga", 0.5, 0.5, 0.1132], ["Ga", 0.6667, 0.8333, 0.1132], ["Ga", 0.5, 0.0, 0.1132], ["Ga", 0.6667, 0.3333, 0.1132], ["Ga", 0.8333, 0.6667, 0.1132], ["Ga", 0.8333, 0.1667, 0.1132], ["N", 0.1667, 0.6667, 0.1272], ["N", 0.3333, 1.0, 0.1272], ["N", 0.1667, 0.1667, 0.1272], ["N", 0.3333, 0.5, 0.1272], ["N", 0.5, 0.8333, 0.1272], ["N", 0.5, 0.3333, 0.1272], ["N", 0.6667, 0.6667, 0.1272], ["N", 0.8333, 1.0, 0.1272], ["N", 0.6667, 0.1667, 0.1272], ["N", 0.8333, 0.5, 0.1272], ["N", 0.0, 0.8333, 0.1272], ["N", 1.0, 0.3333, 0.1272], ["Ga", 0.1667, 0.6667, 0.1699], ["Ga", 0.3333, 1.0, 0.1699], ["Ga", 0.1667, 0.1667, 0.1699], ["Ga", 0.3333, 0.5, 0.1699], ["Ga", 0.5, 0.8333, 0.1699], ["Ga", 0.5, 0.3333, 0.1699], ["Ga", 0.6667, 0.6667, 0.1699], ["Ga", 0.8333, 1.0, 0.1699], ["Ga", 0.6667, 0.1667, 0.1699], ["Ga", 0.8333, 0.5, 0.1699], ["Ga", 0.0, 0.8333, 0.1699], ["Ga", 1.0, 0.3333, 0.1699], ["N", 0.0, 0.5, 0.1838], ["N", 0.1667, 0.8333, 0.1838], ["N", 0.0, 0.0, 0.1838], ["N", 0.1667, 0.3333, 0.1838], ["N", 0.3333, 0.6667, 0.1838], ["N", 0.3333, 0.1667, 0.1838], ["N", 0.5, 0.5, 0.1838], ["N", 0.6667, 0.8333, 0.1838], ["N", 0.5, 0.0, 0.1838], ["N", 0.6667, 0.3333, 0.1838], ["N", 0.8333, 0.6667, 0.1838], ["N", 0.8333, 0.1667, 0.1838], ["Ga", 0.0, 0.5, 0.2265], ["Ga", 0.1667, 0.8333, 0.2265], ["Ga", 0.0, 0.0, 0.2265], ["Ga", 0.1667, 0.3333, 0.2265], ["Ga", 0.3333, 0.6667, 0.2265], ["Ga", 0.3333, 0.1667, 0.2265], ["Ga", 0.5, 0.5, 0.2265], ["Ga", 0.6667, 0.8333, 0.2265], ["Ga", 0.5, 0.0, 0.2265], ["Ga", 0.6667, 0.3333, 0.2265], ["Ga", 0.8333, 0.6667, 0.2265], ["Ga", 0.8333, 0.1667, 0.2265], ["N", 0.1667, 0.6667, 0.2404], ["N", 0.3333, 1.0, 0.2404], ["N", 0.1667, 0.1667, 0.2404], ["N", 0.3333, 0.5, 0.2404], ["N", 0.5, 0.8333, 0.2404], ["N", 0.5, 0.3333, 0.2404], ["N", 0.6667, 0.6667, 0.2404], ["N", 0.8333, 1.0, 0.2404], ["N", 0.6667, 0.1667, 0.2404], ["N", 0.8333, 0.5, 0.2404], ["N", 0.0, 0.8333, 0.2404], ["N", 1.0, 0.3333, 0.2404], ["H", 0.3333, 1.0, 0.2627], ["H", 0.1667, 0.1667, 0.2627], ["H", 0.3333, 0.5, 0.2627], ["H", 0.5, 0.8333, 0.2627], ["H", 0.6667, 0.6667, 0.2627], ["H", 0.6667, 0.1667, 0.2627], ["H", 0.8333, 0.5, 0.2627], ["H", 0.0, 0.8333, 0.2627], ["H", 1.0, 0.3333, 0.2627], ["O", 0.8399, 0.6815, 0.9609], ["O", 0.1347, 0.6457, 0.899], ["Dy", 0.9812, 0.3056, 0.6824], ["O", 0.529, 0.387, 0.8391], ["Y", 0.1973, 0.8839, 0.8051], ["O", 0.0423, 0.1313, 0.9044], ["O", 0.323, 0.656, 0.9547], ["O", 0.9651, 0.4879, 0.7071], ["O", 0.5155, 0.984, 0.7098], ["O", 0.6935, 0.0383, 0.9112], ["O", 0.4357, 0.8741, 0.8875], ["Dy", 0.0705, 0.5301, 0.797], ["O", 0.4261, 0.4542, 0.7175], ["O", 0.0303, 0.3862, 0.7611], ["Dy", 0.5092, 0.6963, 0.7964], ["Y", 0.6653, 0.6159, 0.8608], ["O", 0.6541, 0.3222, 0.652], ["Y", 0.6742, 0.954, 0.866], ["O", 0.4742, 0.5085, 0.6564], ["Dy", 0.3411, 0.369, 0.808], ["O", 0.1289, 0.2782, 0.7118], ["O", 0.8062, 0.1685, 0.7147], ["Dy", 0.4768, 0.3219, 0.7437], ["O", 0.3721, 0.0507, 0.8292], ["O", 0.494, 0.7299, 0.7483], ["O", 0.335, 0.1625, 0.653], ["Dy", 0.8457, 0.8252, 0.6807], ["O", 0.8596, 0.0228, 0.7709], ["O", 0.258, 0.2637, 0.766], ["Dy", 0.1721, 0.0283, 0.9348], ["O", 0.0184, 0.9404, 0.7139], ["Dy", 0.4529, 0.0791, 0.8752], ["Dy", 0.7515, 0.2391, 0.9344], ["Dy", 0.5135, 0.6563, 0.6979], ["O", 0.8688, 0.1716, 0.9614], ["O", 0.2227, 0.4548, 0.8842], ["Y", 0.3543, 0.8206, 0.7381], ["Dy", 0.7049, 0.5007, 0.7996], ["O", 0.6569, 0.1486, 0.8509], ["Dy", 0.3623, 0.3712, 0.8738], ["O", 0.9943, 0.4976, 0.9576], ["Dy", 0.1409, 0.4922, 0.9247], ["O", 0.8294, 0.598, 0.8983], ["O", 0.1759, 0.7075, 0.8334], ["Dy", 0.2454, 0.4541, 0.7444], ["O", 0.3296, 0.1866, 0.9618], ["O", 0.4381, 0.5653, 0.8436], ["O", 0.5219, 0.4903, 0.779], ["Dy", 0.0942, 0.0388, 0.8684], ["O", 0.3402, 0.1607, 0.7099], ["O", 0.8186, 0.6581, 0.7109], ["O", 0.2807, 0.5263, 0.793], ["Y", 0.7786, 0.3721, 0.8679], ["Dy", 0.8296, 0.3569, 0.7433], ["Dy", 0.5002, 0.3217, 0.9339], ["O", 0.9186, 0.3415, 0.8998], ["O", 0.0184, 0.9858, 0.6535], ["Dy", 0.6767, 0.658, 0.9316], ["O", 0.5385, 0.4911, 0.9011], ["O", 0.0025, 0.9988, 0.9618], ["O", 0.5069, 0.9614, 0.7725], ["Y", 0.9964, 0.6785, 0.9333], ["O", 0.1796, 0.7407, 0.7704], ["O", 0.5199, 0.8433, 0.8312], ["Dy", 0.0579, 0.101, 0.7453], ["O", 0.7147, 0.7201, 0.8136], ["Y", 0.3266, 0.6807, 0.8599], ["O", 0.1576, 0.3464, 0.6521], ["Dy", 0.8971, 0.9215, 0.8079], ["O", 0.0728, 0.8706, 0.8989], ["O", 0.9834, 0.4855, 0.652], ["O", 0.6475, 0.338, 0.7141], ["Y", 0.0189, 0.2784, 0.8641], ["Dy", 0.1797, 0.9763, 0.6812], ["Y", 0.6687, 0.9985, 0.6753], ["O", 0.633, 0.2894, 0.778], ["O", 0.303, 0.6261, 0.705], ["Dy", 0.998, 0.7474, 0.7417], ["O", 0.1671, 0.8518, 0.9587], ["Dy", 0.4939, 0.8612, 0.934], ["O", 0.1778, 0.8189, 0.6511], ["Y", 0.5128, 0.165, 0.6831], ["O", 0.839, 0.159, 0.651], ["O", 0.8916, 0.5511, 0.7725], ["Y", 0.5643, 0.106, 0.8068], ["Y", 0.3054, 0.3208, 0.6792], ["O", 0.6097, 0.2557, 0.9013], ["O", 0.6578, 0.8174, 0.653], ["O", 0.0377, 0.8725, 0.836], ["Dy", 0.1493, 0.65, 0.6797], ["O", 0.9591, 0.3969, 0.8369], ["O", 0.1738, 0.8067, 0.711], ["Dy", 0.0175, 0.701, 0.8655], ["O", 0.6639, 0.8324, 0.9568], ["O", 0.8207, 0.5589, 0.8413], ["Dy", 0.7969, 0.4951, 0.6799], ["O", 0.7021, 0.8632, 0.7076], ["O", 0.6985, 0.7938, 0.8922], ["Dy", 0.8588, 0.0136, 0.932], ["O", 0.5248, 0.0329, 0.9587], ["O", 0.0542, 0.9226, 0.7755], ["O", 0.5132, 0.5004, 0.9594], ["O", 0.8308, 0.6639, 0.6507], ["O", 0.6683, 0.3437, 0.961], ["O", 0.506, 0.0075, 0.651], ["Dy", 0.6802, 0.9764, 0.7434], ["O", 0.3183, 0.1607, 0.8953], ["O", 0.1883, 0.2394, 0.843], ["O", 0.8956, 0.0407, 0.8481]]}, "definitions": "The barrier for holes is the channel's valence edge less the insulator's, and that for electrons is the insulator's conduction edge less the channel's. By our own rule, the glass's valence edge passes over one filled level for every 20 anions, which in oxides usually puts it 0.2 to 0.7 eV under the highest, and with nitrogen can put it further. Its conduction edge passes over up to as many empty levels that are spread over fewer than ten atoms.", "run_times": ["r²SCAN and HSE06 on the channel's crystal in our DFT code (4 atoms): 11 s on 16 vCPUs (Intel Xeon).", "melt, quench and vibrations of the glass with PET-MAD, 6 runs (100 atoms): 1,499 to 1,558 s each on 4 vCPUs (AMD EPYC).", "r²SCAN relaxation of the glass in our DFT code, 6 runs (100 atoms): 156 to 472 s each on 16 vCPUs (Intel Xeon).", "levels of the glass in our DFT code, once with HSE06 and twice with dielectric-dependent PBE0, 6 runs (100 atoms): 427 to 939 s each on 16 vCPUs (Intel Xeon).", "melt and quench of the insulator on the channel with PET-MAD, 10 runs (277 atoms): 1,023 to 1,332 s each on 16 vCPUs (AMD EPYC, Intel Xeon).", "r²SCAN relaxation of the stack in our DFT code, 10 runs (367 atoms): 448 to 1,410 s each on 16 vCPUs (Intel Xeon)."]}